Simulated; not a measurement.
{"series": "A molecule breaks one of a surface atom's bonds (the etchant: COF₂; the proton's relay: none; the atom's end groups: F₃; the atom's bonds to the solid: 1; the earlier steps: 1 × HF; the kind of bond: one to the solid)", "what_changes": "the surface and its site", "about": "These values are gathered from the members' own records, and the series may have further members that aren't given here. A pair of members is compared in the methods that have both. The methods disagree on it if two put it in opposite orders, each by more than any stated margin, and it's otherwise too close to tell if one is within that margin. Signs are counted likewise. A percentage is null where the mean size is within the margin. Agreement between methods doesn't show that they're right.", "quantities": [{"quantity": "the barrier from the lowest earlier minimum on the surface to the saddle, in eV", "methods_and_checks": ["Plane-wave PAW DFT on slabs in VASP 6.6.1, with no zero-point terms. A learned potential proposed the structures, r²SCAN+rVV10 converged them, and any other method is a single point on those. Where 17 saddles from the same search were set against experiments, mostly for small molecules on silicon and metals, r²SCAN+rVV10's energy from the gas was off by 0.38 eV on average (70% of their mean size), and too low in 16. Against seven measured activation energies of eliminations from silanes, halodisilanes and germanes in the gas, r²SCAN+rVV10 with zero-point terms was off by 0.18 eV on average (8%), and missed our mark on the changes between like reactions (0.28 eV off, or about 100% of their mean size). On those molecules ωB97M-V (7%) and CCSD(T) (5%) met our marks. The highest step of one atom's removal didn't predict the measured activation energies of eight whole etches of Si and SiO₂, and missed our mark. Three of those, all by halogens or their atoms, had a stage for which no path to a stable product was found, and the other five were off by 0.8 eV on average (about 80%). These checks, and any counts of repeated searches, are from calculations in our DFT code, another code. The quickest 26 of 28 steps that were searched afresh in both codes had the same sort of outcome, though in one a search found only a part of the path. Their r²SCAN+rVV10 barriers and other energies differed by a mean 0.018 eV (under 2%), and by at most 0.05 eV but for two reaction energies (0.13 and 0.28 eV), whose searches probably found different products. The other 2 weren't compared. RPBE has no dispersion term, so can put a state that dispersion binds, as it does a large adsorbed molecule, far too high. The methods' agreement is therefore also counted without it. A value “on a cluster” is a hybrid's on the slab, corrected to the named method on a cluster that is cut from it, and so isn't independent of that hybrid's."], "members": [{"member": "amorphous SiO₂ with 4.1 F per nm²; site 2; (*O)SiF₃; bond to *O (a back bond)", "note": "Its own record lists a doubt.", "r²SCAN+rVV10": 1.21, "CCSD(T) on a cluster": 1.56, "HSE06-D3(BJ)": 1.44, "rev-vdW-DF2": 1.27, "RPBE": 1.89, "ωB97M-V on a cluster": 1.42}, {"member": "α-quartz SiO₂(0001) with 9.7 F per nm²; site 1; (*O)SiF₃; bond to *O (a back bond)", "note": "Its own record lists a doubt.", "r²SCAN+rVV10": 2.46, "HSE06-D3(BJ)": 2.78, "rev-vdW-DF2": 2.6, "RPBE": 3.65, "ωB97M-V on a cluster": 2.66}, {"member": "α-quartz SiO₂(0001) with 9.7 geminal silanols per nm²; site 1; (*O)SiF₃; bond to *O (a back bond)", "note": "Its own record lists a doubt.", "r²SCAN+rVV10": 2.68, "HSE06-D3(BJ)": 3.04, "rev-vdW-DF2": 2.76, "RPBE": 3.82, "ωB97M-V on a cluster": 2.97}], "agreement": {"margin": 0.03, "all methods but CCSD(T) on a cluster and RPBE and ωB97M-V on a cluster": {"on_each_member's_sign": {"agree": 3, "disagree": 0}, "on_each_pair's_order": {"agree": 3, "disagree": 0}}, "all methods": {"on_each_member's_sign": {"agree": 3, "disagree": 0}, "on_each_pair's_order": {"agree": 3, "disagree": 0}}, "HSE06-D3(BJ) against r²SCAN+rVV10": {"on_each_member's_sign": {"agree": 3, "disagree": 0}, "on_each_pair's_order": {"agree": 3, "disagree": 0}, "mean_difference": 0.303, "mean_absolute_difference_as_percent_of_the_mean_size": 14.3, "mean_absolute_difference_in_changes_between_members_as_percent_of_their_mean_size": 8.8}, "rev-vdW-DF2 against r²SCAN+rVV10": {"on_each_member's_sign": {"agree": 3, "disagree": 0}, "on_each_pair's_order": {"agree": 3, "disagree": 0}, "mean_difference": 0.0933, "mean_absolute_difference_as_percent_of_the_mean_size": 4.4, "mean_absolute_difference_in_changes_between_members_as_percent_of_their_mean_size": 5.4}, "RPBE against r²SCAN+rVV10": {"on_each_member's_sign": {"agree": 3, "disagree": 0}, "on_each_pair's_order": {"agree": 3, "disagree": 0}, "mean_difference": 1.0, "mean_absolute_difference_as_percent_of_the_mean_size": 47.4, "mean_absolute_difference_in_changes_between_members_as_percent_of_their_mean_size": 34.7}, "ωB97M-V on a cluster against r²SCAN+rVV10": {"on_each_member's_sign": {"agree": 3, "disagree": 0}, "on_each_pair's_order": {"agree": 3, "disagree": 0}, "mean_difference": 0.233, "mean_absolute_difference_as_percent_of_the_mean_size": 11.0, "mean_absolute_difference_in_changes_between_members_as_percent_of_their_mean_size": 6.1}}}, {"quantity": "the largest rise on the whole way from the reactants to the products, any desorption included, in eV", "methods_and_checks": ["Plane-wave PAW DFT on slabs in VASP 6.6.1, with no zero-point terms. A learned potential proposed the structures, r²SCAN+rVV10 converged them, and any other method is a single point on those. Where 17 saddles from the same search were set against experiments, mostly for small molecules on silicon and metals, r²SCAN+rVV10's energy from the gas was off by 0.38 eV on average (70% of their mean size), and too low in 16. Against seven measured activation energies of eliminations from silanes, halodisilanes and germanes in the gas, r²SCAN+rVV10 with zero-point terms was off by 0.18 eV on average (8%), and missed our mark on the changes between like reactions (0.28 eV off, or about 100% of their mean size). On those molecules ωB97M-V (7%) and CCSD(T) (5%) met our marks. The highest step of one atom's removal didn't predict the measured activation energies of eight whole etches of Si and SiO₂, and missed our mark. Three of those, all by halogens or their atoms, had a stage for which no path to a stable product was found, and the other five were off by 0.8 eV on average (about 80%). These checks, and any counts of repeated searches, are from calculations in our DFT code, another code. The quickest 26 of 28 steps that were searched afresh in both codes had the same sort of outcome, though in one a search found only a part of the path. Their r²SCAN+rVV10 barriers and other energies differed by a mean 0.018 eV (under 2%), and by at most 0.05 eV but for two reaction energies (0.13 and 0.28 eV), whose searches probably found different products. The other 2 weren't compared. RPBE has no dispersion term, so can put a state that dispersion binds, as it does a large adsorbed molecule, far too high. The methods' agreement is therefore also counted without it. A value “on a cluster” is a hybrid's on the slab, corrected to the named method on a cluster that is cut from it, and so isn't independent of that hybrid's."], "members": [{"member": "amorphous SiO₂ with 4.1 F per nm²; site 2; (*O)SiF₃; bond to *O (a back bond)", "note": "Its own record lists a doubt.", "r²SCAN+rVV10": 1.21, "CCSD(T) on a cluster": 1.56, "HSE06-D3(BJ)": 1.44, "rev-vdW-DF2": 1.27, "RPBE": 2.02, "ωB97M-V on a cluster": 1.42}, {"member": "α-quartz SiO₂(0001) with 9.7 F per nm²; site 1; (*O)SiF₃; bond to *O (a back bond)", "note": "Its own record lists a doubt.", "r²SCAN+rVV10": 2.46, "HSE06-D3(BJ)": 2.78, "rev-vdW-DF2": 2.6, "RPBE": 3.76, "ωB97M-V on a cluster": 2.66}, {"member": "α-quartz SiO₂(0001) with 9.7 geminal silanols per nm²; site 1; (*O)SiF₃; bond to *O (a back bond)", "note": "Its own record lists a doubt.", "r²SCAN+rVV10": 2.68, "HSE06-D3(BJ)": 3.04, "rev-vdW-DF2": 2.76, "RPBE": 4.03, "ωB97M-V on a cluster": 2.97}], "agreement": {"margin": 0.03, "all methods but CCSD(T) on a cluster and RPBE and ωB97M-V on a cluster": {"on_each_member's_sign": {"agree": 3, "disagree": 0}, "on_each_pair's_order": {"agree": 3, "disagree": 0}}, "all methods": {"on_each_member's_sign": {"agree": 3, "disagree": 0}, "on_each_pair's_order": {"agree": 3, "disagree": 0}}, "HSE06-D3(BJ) against r²SCAN+rVV10": {"on_each_member's_sign": {"agree": 3, "disagree": 0}, "on_each_pair's_order": {"agree": 3, "disagree": 0}, "mean_difference": 0.303, "mean_absolute_difference_as_percent_of_the_mean_size": 14.3, "mean_absolute_difference_in_changes_between_members_as_percent_of_their_mean_size": 8.8}, "rev-vdW-DF2 against r²SCAN+rVV10": {"on_each_member's_sign": {"agree": 3, "disagree": 0}, "on_each_pair's_order": {"agree": 3, "disagree": 0}, "mean_difference": 0.0933, "mean_absolute_difference_as_percent_of_the_mean_size": 4.4, "mean_absolute_difference_in_changes_between_members_as_percent_of_their_mean_size": 5.4}, "RPBE against r²SCAN+rVV10": {"on_each_member's_sign": {"agree": 3, "disagree": 0}, "on_each_pair's_order": {"agree": 3, "disagree": 0}, "mean_difference": 1.15, "mean_absolute_difference_as_percent_of_the_mean_size": 54.5, "mean_absolute_difference_in_changes_between_members_as_percent_of_their_mean_size": 36.7}, "ωB97M-V on a cluster against r²SCAN+rVV10": {"on_each_member's_sign": {"agree": 3, "disagree": 0}, "on_each_pair's_order": {"agree": 3, "disagree": 0}, "mean_difference": 0.233, "mean_absolute_difference_as_percent_of_the_mean_size": 11.0, "mean_absolute_difference_in_changes_between_members_as_percent_of_their_mean_size": 6.1}}}, {"quantity": "the saddle's energy from the gas, in eV", "methods_and_checks": ["Plane-wave PAW DFT on slabs in VASP 6.6.1, with no zero-point terms. A learned potential proposed the structures, r²SCAN+rVV10 converged them, and any other method is a single point on those. Where 17 saddles from the same search were set against experiments, mostly for small molecules on silicon and metals, r²SCAN+rVV10's energy from the gas was off by 0.38 eV on average (70% of their mean size), and too low in 16. Against seven measured activation energies of eliminations from silanes, halodisilanes and germanes in the gas, r²SCAN+rVV10 with zero-point terms was off by 0.18 eV on average (8%), and missed our mark on the changes between like reactions (0.28 eV off, or about 100% of their mean size). On those molecules ωB97M-V (7%) and CCSD(T) (5%) met our marks. The highest step of one atom's removal didn't predict the measured activation energies of eight whole etches of Si and SiO₂, and missed our mark. Three of those, all by halogens or their atoms, had a stage for which no path to a stable product was found, and the other five were off by 0.8 eV on average (about 80%). These checks, and any counts of repeated searches, are from calculations in our DFT code, another code. The quickest 26 of 28 steps that were searched afresh in both codes had the same sort of outcome, though in one a search found only a part of the path. Their r²SCAN+rVV10 barriers and other energies differed by a mean 0.018 eV (under 2%), and by at most 0.05 eV but for two reaction energies (0.13 and 0.28 eV), whose searches probably found different products. The other 2 weren't compared. RPBE has no dispersion term, so can put a state that dispersion binds, as it does a large adsorbed molecule, far too high. The methods' agreement is therefore also counted without it. A value “on a cluster” is a hybrid's on the slab, corrected to the named method on a cluster that is cut from it, and so isn't independent of that hybrid's."], "members": [{"member": "amorphous SiO₂ with 4.1 F per nm²; site 2; (*O)SiF₃; bond to *O (a back bond)", "note": "Its own record lists a doubt.", "r²SCAN+rVV10": 0.93, "CCSD(T) on a cluster": 1.36, "HSE06-D3(BJ)": 1.25, "rev-vdW-DF2": 1.09, "RPBE": 2.02, "ωB97M-V on a cluster": 1.21}, {"member": "α-quartz SiO₂(0001) with 9.7 F per nm²; site 1; (*O)SiF₃; bond to *O (a back bond)", "note": "Its own record lists a doubt.", "r²SCAN+rVV10": 2.16, "HSE06-D3(BJ)": 2.56, "rev-vdW-DF2": 2.39, "RPBE": 3.76, "ωB97M-V on a cluster": 2.44}, {"member": "α-quartz SiO₂(0001) with 9.7 geminal silanols per nm²; site 1; (*O)SiF₃; bond to *O (a back bond)", "note": "Its own record lists a doubt.", "r²SCAN+rVV10": 2.37, "HSE06-D3(BJ)": 2.83, "rev-vdW-DF2": 2.55, "RPBE": 4.03, "ωB97M-V on a cluster": 2.73}], "agreement": {"margin": 0.03, "all methods but CCSD(T) on a cluster and RPBE and ωB97M-V on a cluster": {"on_each_member's_sign": {"agree": 3, "disagree": 0}, "on_each_pair's_order": {"agree": 3, "disagree": 0}}, "all methods": {"on_each_member's_sign": {"agree": 3, "disagree": 0}, "on_each_pair's_order": {"agree": 3, "disagree": 0}}, "HSE06-D3(BJ) against r²SCAN+rVV10": {"on_each_member's_sign": {"agree": 3, "disagree": 0}, "on_each_pair's_order": {"agree": 3, "disagree": 0}, "mean_difference": 0.393, "mean_absolute_difference_as_percent_of_the_mean_size": 21.6, "mean_absolute_difference_in_changes_between_members_as_percent_of_their_mean_size": 9.7}, "rev-vdW-DF2 against r²SCAN+rVV10": {"on_each_member's_sign": {"agree": 3, "disagree": 0}, "on_each_pair's_order": {"agree": 3, "disagree": 0}, "mean_difference": 0.19, "mean_absolute_difference_as_percent_of_the_mean_size": 10.4, "mean_absolute_difference_in_changes_between_members_as_percent_of_their_mean_size": 4.9}, "RPBE against r²SCAN+rVV10": {"on_each_member's_sign": {"agree": 3, "disagree": 0}, "on_each_pair's_order": {"agree": 3, "disagree": 0}, "mean_difference": 1.45, "mean_absolute_difference_as_percent_of_the_mean_size": 79.7, "mean_absolute_difference_in_changes_between_members_as_percent_of_their_mean_size": 39.6}, "ωB97M-V on a cluster against r²SCAN+rVV10": {"on_each_member's_sign": {"agree": 3, "disagree": 0}, "on_each_pair's_order": {"agree": 3, "disagree": 0}, "mean_difference": 0.307, "mean_absolute_difference_as_percent_of_the_mean_size": 16.8, "mean_absolute_difference_in_changes_between_members_as_percent_of_their_mean_size": 5.6}}}, {"quantity": "the adsorption energy, in eV", "methods_and_checks": ["Plane-wave PAW DFT on slabs in VASP 6.6.1, with no zero-point terms. A learned potential proposed the structures, r²SCAN+rVV10 converged them, and any other method is a single point on those. Where 17 saddles from the same search were set against experiments, mostly for small molecules on silicon and metals, r²SCAN+rVV10's energy from the gas was off by 0.38 eV on average (70% of their mean size), and too low in 16. Against seven measured activation energies of eliminations from silanes, halodisilanes and germanes in the gas, r²SCAN+rVV10 with zero-point terms was off by 0.18 eV on average (8%), and missed our mark on the changes between like reactions (0.28 eV off, or about 100% of their mean size). On those molecules ωB97M-V (7%) and CCSD(T) (5%) met our marks. The highest step of one atom's removal didn't predict the measured activation energies of eight whole etches of Si and SiO₂, and missed our mark. Three of those, all by halogens or their atoms, had a stage for which no path to a stable product was found, and the other five were off by 0.8 eV on average (about 80%). These checks, and any counts of repeated searches, are from calculations in our DFT code, another code. The quickest 26 of 28 steps that were searched afresh in both codes had the same sort of outcome, though in one a search found only a part of the path. Their r²SCAN+rVV10 barriers and other energies differed by a mean 0.018 eV (under 2%), and by at most 0.05 eV but for two reaction energies (0.13 and 0.28 eV), whose searches probably found different products. The other 2 weren't compared. RPBE has no dispersion term, so can put a state that dispersion binds, as it does a large adsorbed molecule, far too high. The methods' agreement is therefore also counted without it. A value “on a cluster” is a hybrid's on the slab, corrected to the named method on a cluster that is cut from it, and so isn't independent of that hybrid's."], "members": [{"member": "amorphous SiO₂ with 4.1 F per nm²; site 2; (*O)SiF₃; bond to *O (a back bond)", "note": "Its own record lists a doubt.", "r²SCAN+rVV10": -0.29, "CCSD(T) on a cluster": -0.2, "HSE06-D3(BJ)": -0.19, "rev-vdW-DF2": -0.19, "RPBE": 0.13, "ωB97M-V on a cluster": -0.21}, {"member": "α-quartz SiO₂(0001) with 9.7 F per nm²; site 1; (*O)SiF₃; bond to *O (a back bond)", "note": "Its own record lists a doubt.", "r²SCAN+rVV10": -0.3, "HSE06-D3(BJ)": -0.22, "rev-vdW-DF2": -0.22, "RPBE": 0.11, "ωB97M-V on a cluster": -0.22}, {"member": "α-quartz SiO₂(0001) with 9.7 geminal silanols per nm²; site 1; (*O)SiF₃; bond to *O (a back bond)", "note": "Its own record lists a doubt.", "r²SCAN+rVV10": -0.31, "HSE06-D3(BJ)": -0.21, "rev-vdW-DF2": -0.21, "RPBE": 0.21, "ωB97M-V on a cluster": -0.24}], "agreement": {"margin": 0.03, "all methods but CCSD(T) on a cluster and RPBE and ωB97M-V on a cluster": {"on_each_member's_sign": {"agree": 3, "disagree": 0}, "on_each_pair's_order": {"agree": 0, "disagree": 0, "too_close_to_tell": 3}}, "all methods": {"on_each_member's_sign": {"agree": 0, "disagree": 3}, "on_each_pair's_order": {"agree": 0, "disagree": 0, "too_close_to_tell": 3}}, "HSE06-D3(BJ) against r²SCAN+rVV10": {"on_each_member's_sign": {"agree": 3, "disagree": 0}, "on_each_pair's_order": {"agree": 0, "disagree": 0, "too_close_to_tell": 3}, "mean_difference": 0.0933, "mean_absolute_difference_as_percent_of_the_mean_size": 31.1, "mean_absolute_difference_in_changes_between_members_as_percent_of_their_mean_size": null}, "rev-vdW-DF2 against r²SCAN+rVV10": {"on_each_member's_sign": {"agree": 3, "disagree": 0}, "on_each_pair's_order": {"agree": 0, "disagree": 0, "too_close_to_tell": 3}, "mean_difference": 0.0933, "mean_absolute_difference_as_percent_of_the_mean_size": 31.1, "mean_absolute_difference_in_changes_between_members_as_percent_of_their_mean_size": null}, "RPBE against r²SCAN+rVV10": {"on_each_member's_sign": {"agree": 0, "disagree": 3}, "on_each_pair's_order": {"agree": 0, "disagree": 0, "too_close_to_tell": 3}, "mean_difference": 0.45, "mean_absolute_difference_as_percent_of_the_mean_size": 150.0, "mean_absolute_difference_in_changes_between_members_as_percent_of_their_mean_size": null}, "ωB97M-V on a cluster against r²SCAN+rVV10": {"on_each_member's_sign": {"agree": 3, "disagree": 0}, "on_each_pair's_order": {"agree": 0, "disagree": 0, "too_close_to_tell": 3}, "mean_difference": 0.0767, "mean_absolute_difference_as_percent_of_the_mean_size": 25.6, "mean_absolute_difference_in_changes_between_members_as_percent_of_their_mean_size": null}}}, {"quantity": "the reaction energy, in eV", "methods_and_checks": ["Plane-wave PAW DFT on slabs in VASP 6.6.1, with no zero-point terms. A learned potential proposed the structures, r²SCAN+rVV10 converged them, and any other method is a single point on those. Where 17 saddles from the same search were set against experiments, mostly for small molecules on silicon and metals, r²SCAN+rVV10's energy from the gas was off by 0.38 eV on average (70% of their mean size), and too low in 16. Against seven measured activation energies of eliminations from silanes, halodisilanes and germanes in the gas, r²SCAN+rVV10 with zero-point terms was off by 0.18 eV on average (8%), and missed our mark on the changes between like reactions (0.28 eV off, or about 100% of their mean size). On those molecules ωB97M-V (7%) and CCSD(T) (5%) met our marks. The highest step of one atom's removal didn't predict the measured activation energies of eight whole etches of Si and SiO₂, and missed our mark. Three of those, all by halogens or their atoms, had a stage for which no path to a stable product was found, and the other five were off by 0.8 eV on average (about 80%). These checks, and any counts of repeated searches, are from calculations in our DFT code, another code. The quickest 26 of 28 steps that were searched afresh in both codes had the same sort of outcome, though in one a search found only a part of the path. Their r²SCAN+rVV10 barriers and other energies differed by a mean 0.018 eV (under 2%), and by at most 0.05 eV but for two reaction energies (0.13 and 0.28 eV), whose searches probably found different products. The other 2 weren't compared. RPBE has no dispersion term, so can put a state that dispersion binds, as it does a large adsorbed molecule, far too high. The methods' agreement is therefore also counted without it. A value “on a cluster” is a hybrid's on the slab, corrected to the named method on a cluster that is cut from it, and so isn't independent of that hybrid's."], "members": [{"member": "amorphous SiO₂ with 4.1 F per nm²; site 2; (*O)SiF₃; bond to *O (a back bond)", "note": "Its own record lists a doubt. It's to the lowest product found. The path's own is -0.28 eV in r²SCAN+rVV10. r²SCAN+rVV10 chose that product, and in RPBE the record's other one is lower.", "r²SCAN+rVV10": -0.41, "HSE06-D3(BJ)": -0.3, "rev-vdW-DF2": -0.38}, {"member": "α-quartz SiO₂(0001) with 9.7 F per nm²; site 1; (*O)SiF₃; bond to *O (a back bond)", "note": "Its own record lists a doubt.", "r²SCAN+rVV10": -0.22, "HSE06-D3(BJ)": -0.19, "rev-vdW-DF2": -0.28, "RPBE": -0.47, "ωB97M-V on a cluster": -0.17}, {"member": "α-quartz SiO₂(0001) with 9.7 geminal silanols per nm²; site 1; (*O)SiF₃; bond to *O (a back bond)", "note": "Its own record lists a doubt.", "r²SCAN+rVV10": -0.3, "HSE06-D3(BJ)": -0.29, "rev-vdW-DF2": -0.37, "RPBE": -0.66, "ωB97M-V on a cluster": -0.27}]}]}